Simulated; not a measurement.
{"formula": "YOs2", "space_group": "P6_3/mmc", "property": "relaxed structure and ground state", "method": {"name": "B3LYP", "program": "dft", "in_general": "The crystal is relaxed with density functional theory in a plane-wave PAW code, using B3LYP, a hybrid functional that was fitted to molecules, with a fifth of exact exchange, with spin. DFT starts from a learned potential's guess (PET-MAD or PET-OMat) where that lies near the starting structure, and from the starting structure too where the guess goes far. A few collinear magnetic orders are tried wherever a moment survives, and the relaxation keeps the starting symmetry unless such an order lowers it. All this is at 0 K, for perfectly ordered crystals, without zero-point energy, spin–orbit coupling, a Hubbard U or long-range dispersion forces. Here r²SCAN relaxes each crystal first and searches its magnetic orders. B3LYP then relaxes it again on a coarser k-mesh, and its energy is corrected to the usual mesh by the change that r²SCAN shows between the two. In HSE06, where we tested it, that leaves an error of about 2 meV per atom in an insulator, and up to 20 in a metal. Where both functionals give a crystal no moments and a gap of over 0.15 eV, and r²SCAN shows that the coarser mesh displaces its structure, that is corrected in the same way."}, "notes": ["B3LYP began from r²SCAN's result, and ran on a coarser k-mesh. Its energy is corrected to the usual mesh by the change that r²SCAN shows between the two, which in a metal leaves it uncertain by 5 to 20 meV per atom."], "values": {"volume_Å3_per_atom": 18.36, "density_g_per_cm3": 14.15, "formation_energy_eV_per_atom": -0.438, "band_gap_eV": 0.0, "magnetic_order": "ferromagnetic", "net_spin_moment_μB_per_formula_unit": 0.48, "largest_atomic_spin_moment_μB": 0.26}, "structure": {"cell": {"a": 5.298, "c": 9.064}, "sites": [["Y", "4f", "1/3", "2/3", 0.0667], ["Os", "2a", 0, 0, 0], ["Os", "6h", 0.828, 0.656, 0.25]], "relaxed_in": "B3LYP", "starting_structure": "a calculated one from the Materials Project", "before_relaxation": {"space_group": "P6_3/mmc", "cell": {"a": 5.278, "c": 8.931}, "sites": [["Y", "4f", "1/3", "2/3", 0.0657], ["Os", "2a", 0, 0, 0], ["Os", "6h", 0.8288, 0.6576, 0.25]]}}, "notes_on_the_results": {"notes": ["Relaxed YOs₂: space group P6_3/mmc, 12 atoms in the primitive cell, 18.36 Å³ per atom, 14.15 g/cm³", "Neighbours: Y has 12 Os (3 at 3.12, 6 at 3.13 and 3 at 3.23 Å) and 4 Y (3 at 3.29 and 1 at 3.32 Å). Os1 has 6 Os at 2.76 Å and 6 Y at 3.12 Å [icosahedron]. Os2 has 6 Os (2 at 2.56, 2 at 2.73 and 2 at 2.76 Å) and 6 Y (4 at 3.13 and 2 at 3.23 Å) [icosahedron].", "Formation energy: −0.438 eV per atom, from hcp Y (space group P6_3/mmc, antiferromagnetic in the lowest state that our search found in B3LYP, unlike the real metal) and hcp Os (space group P6_3/mmc).", "Magnetism: ferromagnetic, with a net moment of 0.48 μB per formula unit (μ₀M = 0.102 T). The moments within atomic spheres, whose radii are about 0.4 of each atom's shortest bond and so grow with it, are Os1 0.12, Os2 0.26 μB. r²SCAN gives smaller moments or none. These came from a start with parallel high spins in B3LYP, which ended 4 meV per atom below its run from r²SCAN's state, before any atom moved. Opposed spins of that size weren't tried, so they may lie lower.", "r²SCAN had relaxed the crystal to 17.87 Å³ per atom.", "Band gap (B3LYP): none, so it is a metal."]}, "run_times": {"this_calculation": ["r²SCAN single point, 18 runs (12 atoms): from 9 s (196 k-points, light settings) to 38 s (196 k-points, spin-polarised, light settings) on 4 vCPUs, summing to 6.4 min.", "r²SCAN single point, 7 runs (spin-polarised): from 10 s (12 atoms, 196 k-points, light settings) to 28 s (24 atoms, 96 k-points, light settings) on 16 vCPUs, summing to 2.2 min.", "r²SCAN relaxation, 2 runs (12 atoms, 245 k-points, spin-polarised, 6 steps): 18 s each on 16 vCPUs (AMD EPYC).", "B3LYP single point, 3 runs (12 atoms, 75 k-points): from 2.3 min to 4.7 min (spin-polarised) on 16 vCPUs, summing to 11 min.", "B3LYP relaxation, 2 runs (12 atoms, 75 k-points, 7 steps): 4.7 min and 12 min (spin-polarised) on 16 vCPUs.", "Together these used 8.5 vCPU-hours."]}}